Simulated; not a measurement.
{"formula": "Cs3Al2F9", "space_group": "P6_3/mmc", "property": "effective masses", "method": {"name": "r²SCAN without spin–orbit coupling or phonons, as the bare bands' conductivity masses, averaged over each edge's carriers at 300 K", "program": "The DFT code and BoltzTraP2 26.3.1", "known_error": "We have no test on bands as narrow as its holes', whose masses depend strongly on the functional, and whose real carriers often hop as small polarons, while in our tests the electrons' masses of 12 semiconductors were 8% off HSE06's."}, "notes": ["A carrier's mass is the harmonic mean over directions.", "The distance to the next band is the least at one k-point, among the states within 0.1 eV of the edge.", "Values are capped at 50 mₑ. A heavier mass is only rough, and the interpolation's noise can make it far too light.", "The remaining notes are on the crystal's structure and ground state.", "The gap of a halide in r²SCAN is typically 25 to 35% too narrow, by our tests."], "structure": {"cell": {"a": 6.252, "c": 14.503}, "sites": [["Cs", "2c", "1/3", "2/3", 0.25], ["Cs", "4f", "1/3", "2/3", 0.5645], ["Al", "4e", 0, 0, 0.1562], ["F", "6h", 0.874, 0.748, 0.25], ["F", "12k", 0.1415, 0.283, 0.0992]], "relaxed_in": "r²SCAN", "starting_structure": "a measured one from the Crystallography Open Database"}, "values": {"electron_mass_mₑ": 0.49, "electron_masses_by_direction_mₑ": {"in the ab plane": 0.51, "along c": 0.45}, "electron_density_of_states_mass_mₑ": 0.49, "effective_density_of_conduction_states_at_300_K_per_cm3": 8.6e+18, "conduction_bottom_at": "Γ", "distance_to_the_next_conduction_band_eV": 0.65, "hole_mass_mₑ": 13, "hole_masses_by_direction_mₑ": {"in the ab plane": 9.2, "along c": "over 50"}, "hole_density_of_states_mass_mₑ": 16, "effective_density_of_valence_states_at_300_K_per_cm3": 1.6e+21, "valence_top_at": "H", "distance_to_the_next_valence_band_eV": 0.0}, "ground_state": {"method": "r²SCAN", "program": "dft", "energy_above_hull_meV_per_atom": 0, "magnetic_order": "none"}, "notes_on_the_results": {"notes": ["Holes, whose edge lies at H: 9.18 mₑ in the ab plane and 85 along c, with a harmonic mean of 13.1. Their density-of-states mass, with all bands and valleys, is 15.9 mₑ. Two bands meet at the edge."]}, "run_times": {"this_property": ["r²SCAN single point with band energies, 6 runs (28 atoms, 32 k-points): from 8 s (bands at 16 k-points) to 70 s (bands at 320 k-points) on 16 vCPUs (AMD EPYC), summing to 2.9 min.", "r²SCAN single point with band energies (28 atoms, 32 k-points, bands at 1 k-point): 15 s on 4 vCPUs (AMD EPYC).", "BoltzTraP2, band interpolation and Boltzmann transport (28 atoms, 16 bands, 117 irreducible k-points): 12 s on 4 vCPUs (AMD EPYC).", "Together these used 48 vCPU-minutes."]}}